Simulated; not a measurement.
{"property": "binding energies and charge levels of a defect pair", "host": "silicon", "formula": "Si", "space_group": "Fd-3m", "defect": "As on a site of Si next to Te on a site of Si", "symbol": "As_Si–Te_Si", "method": "The defects' values and the gaps are calculated by DFT, and not measured. The main ones are the hybrid HSE06's, with r²SCAN's beside them where those were obtained. The program is the DFT code, a plane-wave PAW code, at 420 eV, with one mean-value k-point in each supercell. In every functional the cell is held at r²SCAN's lattice, and the host's sites and the distances between them are r²SCAN's. At each charge r²SCAN relaxed many starts in the small cell (sites, bonds made or broken, spins and random moves), and the best of those in the main cell. HSE06 then relaxed the best few at the charges that might be stable, with further starts where a carrier might settle on one atom. In the main cell the lowest states' energies add r²SCAN's change from that k-point to a 2×2×2 mesh. Charged cells have Kumagai and Oba's correction (Phys. Rev. B 89, 195205), by our own code, with the static permittivity. Band edges are the perfect crystal's in the same functional, a hybrid's from a coarse mesh plus r²SCAN's change to a fine one, and they aren't shifted to the measured gap. As a check of the size, r²SCAN's lowest structures were relaxed again in the large cell. There is no spin–orbit coupling, dispersion term or vibrational energy. Each run's spin is collinear and fixed. Open shells with no net spin were tried only on dangling bonds in a covalent crystal, or where some moments had turned over by themselves. Holes on separate anions were mostly tried only with parallel spins, so their net spin is undecided.", "known_error": "Against 60 measured levels of pairs, most of them in Si and none a deep one in an oxide, this method's HSE06 missed by 0.09 eV on average and by at most 0.42, so close levels or spins may be in the wrong order, and 14 of the 60 came out metastable or at or beyond a band's edge. Against 18 measured binding energies HSE06 missed by 0.21 eV on average and by at most 0.74, nearly always binding too strongly. Other functionals' values weren't checked against measurements. Levels in wide-gap oxides and nitrides are probably less sure, since they move with the share of exact exchange. The large cell moved about 95% of r²SCAN's levels and bindings by 0.09 eV or less, though it tends to move a layered host's further. Searching 61 defects again, with three times the random moves, found a lower state in HSE06 for 5 of them, by 0.2 to 0.5 eV, and at 7 of 183 stable charges.", "definitions": "The two parts are nearest neighbours of their kinds of site, and an interstitial lies beside its partner or on an atom beside it. A binding energy is the separate parts' energy less the pair's, so it's positive where they attract. At a fixed charge the parts share it in the cheapest way that their counted states allow, which may leave a hole (h⁺) or an electron (e⁻) to the crystal. At a given Fermi level each has its own stable charge, and electrons come and go at that level. A neutral defect is the lowest of its neutral state and its charged ones with their carriers given to the crystal, at the band's edge or self-trapped. Each charge has the lowest sites, shape and spin that were found for it, so a level may join states on unlike sites. Levels are thermodynamic. Stable charges, structures and unlabelled values are HSE06's. A level at or just beyond an edge is of a localised state, and may lie inside the real gap, above all where HSE06's is too narrow. Another functional's values are for the same charges, from its own valence band, and may lie outside its own gap. They're left out where no such state was obtained in it, or its lowest isn't counted. A state isn't counted if a carrier has over 30% of its weight spread on the far half of the atoms, so shallow, hydrogen-like levels are missing, and such a donor or acceptor shows as charged across the gap. Nor is one in which the host breaks down at an extreme charge, by joining its anions with more holes than the parts bring or by further atoms leaving their sites, though most that have a milder charge's shape do count, as do most pairs with v_O at +2. Such states weren't searched in full. A state's energy is its cell's less the perfect cell's, with its electrons exchanged at the valence band's top and no reservoir for its atoms. Its nearest atoms are in Å from its middle. An atom's moment is the spin in its share of the cell, which can be a neighbour's dangling bond's. A small v is a vacancy.", "notes_with_values_in_HSE06_unless_they_name_another_method": [], "band_gap_eV": {"HSE06": 1.14, "r2SCAN": 0.77}, "binding_energies": {"at_fixed_charge": [{"reaction": "As_Si(+1) + Te_Si(+1) → As_Si–Te_Si(+2)", "binding_eV": {"HSE06": -0.22, "r2SCAN": -0.24, "r2SCAN_in_the_large_cell": -0.22}}, {"reaction": "As_Si(+1) + Te_Si(0) → As_Si–Te_Si(+1)", "binding_eV": {"HSE06": 0.72, "r2SCAN": 0.55, "r2SCAN_in_the_large_cell": 0.54}}], "by_fermi_level_in_HSE06": [{"fermi_level": "the valence band's top", "reaction": "As_Si(+1) + Te_Si(+2) + e⁻ → As_Si–Te_Si(+2)", "binding_eV": {"HSE06": -0.95}}, {"fermi_level": "mid-gap", "reaction": "As_Si(+1) + Te_Si(+2) + 2 e⁻ → As_Si–Te_Si(+1)", "binding_eV": {"HSE06": 0.12}}, {"fermi_level": "the conduction band's bottom", "reaction": "As_Si(+1) + Te_Si(0) → As_Si–Te_Si(+1)", "binding_eV": {"HSE06": 0.72}}], "between_neutral_defects_in_HSE06": {"binding_eV": {"HSE06": 0.72}, "with_their_carriers_in_the_crystal": ["As_Si–Te_Si(+1)", "As_Si(+1)"]}}, "stable_charges_in_HSE06": [2, 1], "charge_transition_levels": [{"transition": "(+2/+1)", "above_valence_band_eV": {"HSE06": 0.07, "r2SCAN": -0.11, "r2SCAN_in_the_large_cell": -0.1}, "below_conduction_band_in_HSE06_eV": 1.07}], "parts_alone": {"As_Si": {"stable_charges_in_HSE06": [1], "charge_transition_levels": []}, "Te_Si": {"stable_charges_in_HSE06": [2, 1, 0], "charge_transition_levels": [{"transition": "(+2/+1)", "above_valence_band_eV": {"HSE06": 0.74, "r2SCAN": 0.4, "r2SCAN_in_the_large_cell": 0.4}, "below_conduction_band_in_HSE06_eV": 0.41}, {"transition": "(+1/0)", "above_valence_band_eV": {"HSE06": 1.01, "r2SCAN": 0.68, "r2SCAN_in_the_large_cell": 0.66}, "below_conduction_band_in_HSE06_eV": 0.13}]}}, "states": [{"method": "HSE06, with r²SCAN's change to the finer mesh in its energy", "charge": 3, "stable_for_fermi_levels_eV": null, "net_spin_μB": 0, "structure": "One As lies on a 4-fold site of Si, with 3 Si at 2.42 to 2.43 Å and 1 Te at 2.67 Å. One Te lies on a 4-fold site of Si, with 3 Si at 2.63 Å and 1 As at 2.67 Å. Those two atoms are 2.67 Å apart.", "energy_eV": {"HSE06": -10567.717}, "of_which_Kumagai_Oba_correction_eV": 1.159}, {"method": "HSE06, with r²SCAN's change to the finer mesh in its energy", "charge": 2, "stable_for_fermi_levels_eV": [0.0, 0.07], "net_spin_μB": 1, "structure": "One Te lies on a 4-fold site of Si, with 3 Si at 2.58 Å and 1 As at 2.95 Å. One As lies 0.46 Å from a 4-fold site of Si, with 3 Si at 2.37 Å and 1 Te at 2.95 Å. Those two atoms are 2.95 Å apart. Its largest moments, in μB, are 0.44 on As and 0.16 on Te.", "energy_eV": {"HSE06": -10567.948}, "of_which_Kumagai_Oba_correction_eV": 0.568, "nearest_atoms": ["Te 0.85 -0.85 0.85", "As -0.85 0.85 -0.85", "Si -2.05 2.05 0.81", "Si -2.05 -0.81 -2.05", "Si 0.81 2.05 -2.05", "Si 2.31 -2.31 -0.69", "Si 2.31 0.69 2.31", "Si -0.69 -2.31 2.31"]}, {"method": "HSE06, with r²SCAN's change to the finer mesh in its energy", "charge": 1, "stable_for_fermi_levels_eV": [0.07, 1.14], "net_spin_μB": 0, "structure": "One Te lies on a 4-fold site of Si, with 3 Si at 2.58 Å. One As lies between the sites, with 3 Si at 2.35 to 2.36 Å. A 4-fold site of Si is empty, 2.27 Å from the Te and 1.13 Å from the As. Those two atoms are 3.40 Å apart.", "energy_eV": {"HSE06": -10567.877}, "of_which_Kumagai_Oba_correction_eV": 0.179, "nearest_atoms": ["Te 1.10 -1.09 1.09", "As -0.88 0.87 -0.87", "Si -1.67 1.67 1.20", "Si -1.67 -1.20 -1.67", "Si 1.19 1.67 -1.67", "Si 2.64 0.29 2.63", "Si 2.64 -2.63 -0.29", "Si -0.29 -2.63 2.63", "Si -3.00 0.21 -3.00", "Si -3.00 3.00 -0.21", "Si -0.21 3.00 -3.00"], "next_state_found": {"method": "HSE06, with r²SCAN's change to the finer mesh in its energy", "higher_by_eV": {"HSE06": 0.17}, "net_spin_μB": 0, "structure": "One As lies on a 4-fold site of Si, with 3 Si at 2.38 Å. One Te lies 0.90 Å from a 4-fold site of Si, with 3 Si at 2.53 to 2.54 Å and 1 As at 3.25 Å. Those two atoms are 3.25 Å apart."}}, {"method": "HSE06, with r²SCAN's change to the finer mesh in its energy", "charge": 0, "stable_for_fermi_levels_eV": null, "net_spin_μB": 1, "structure": "One As lies on a 4-fold site of Si, with 3 Si at 2.37 to 2.38 Å. One Te lies 0.81 Å from a 4-fold site of Si, with 3 Si at 2.56 to 2.57 Å and 1 As at 3.19 Å. Those two atoms are 3.19 Å apart. Its largest moments, in μB, are 0.11 on Si and 0.11 on Si.", "energy_eV": {"HSE06": -10566.66}, "of_which_Kumagai_Oba_correction_eV": 0}], "search": {"charges_tried": [-3, -2, -1, 0, 1, 2, 3, 4, 5], "r2SCAN_relaxations_in_the_small_cell": 317, "r2SCAN_relaxations_in_the_main_cell": 24, "HSE06_relaxations": 8}, "host_crystal": {"lattice": "relaxed in r²SCAN", "primitive_cell_Å": ["0.0000 2.7221 -2.7221", "-2.7221 -2.7221 0.0000", "0.0000 2.7221 2.7221"], "atoms_Å": ["Si -2.0415 0.6805 -2.0416", "Si -0.6805 2.0416 2.0416"], "static_permittivity_in_r2SCAN_xx_yy_zz": [11.7, 11.7, 11.7], "supercells": {"small": {"atoms": 64, "nearest_image_Å": 10.9}, "main": {"atoms": 216, "nearest_image_Å": 16.3, "matrix": [[-3, -6, -3], [-3, 0, 3], [-3, 0, -3]], "k_point": [0.23, -0.23, -0.25]}, "large": {"atoms": 512, "nearest_image_Å": 21.8}}}, "run_times": ["search of many r²SCAN relaxations, four at a time, in the small cell, 13 runs (64 atoms): 358 to 1,053 s each on 16 vCPUs (AMD EPYC).", "r²SCAN relaxation, in the main cell, 28 runs: 70 to 466 s each on 8 vCPUs (AMD EPYC, Intel Xeon).", "HSE06 band edges, in the primitive cell (2 atoms): 7 s on 32 vCPUs (AMD EPYC).", "r²SCAN band edges, in the primitive cell, 2 runs (2 atoms): 6 to 14 s each on 32 vCPUs (AMD EPYC).", "HSE06 relaxation, in the main cell, 9 runs: 7 to 18 s each on one H100.", "r²SCAN single point, in the main cell on 2×2×2 k-points, 17 runs: 87 to 311 s each on 16 vCPUs (AMD EPYC, Intel Xeon).", "r²SCAN single point, in the main cell, 6 runs: 64 to 175 s each on 8 vCPUs (AMD EPYC).", "r²SCAN relaxation, in the large cell: 113 s on 32 vCPUs (AMD EPYC).", "r²SCAN relaxation, in the large cell, 5 runs: 10 to 17 s each on one H100."]}